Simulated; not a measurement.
{"formula": "HfSnS3", "space_group": "Pnma", "property": "point defect", "of": {"defect": "Al on Hf's site"}, "method": {"name": "r²SCAN+rVV10 supercell at one k-point, searched from several starting structures in PBEsol, corrected for its size, and set against HSE06's band edges", "program": "VASP 6.6.1, with our DFT code for the band edges and the permittivity, and pydefect 0.10.1 for the correction", "known_error": "Twenty-four acceptors' levels were 0.26 eV from measured ones on average, and mostly too deep; formation energies were 0.5 eV off for Schottky and Frenkel pairs, nearly all in halides, and a like calculation of neutral oxygen vacancies was 0.8 eV off."}, "notes": ["Charges from +1 to −1 were calculated, in a supercell of 60 atoms whose images lie 9.9 Å apart. There, at one mean-value k-point, away from Γ, VASP relaxed ten defect structures with PBEsol, and then, with r²SCAN+rVV10, the best at each charge that the defect held. A relaxation stops, often at its first step in the second functional, once it is predicted to gain under 4 meV more in the first or 8 meV in the second, and that gain is counted. One that runs out of steps may have up to 50 meV left. The size correction (after Kumagai and Oba) uses a static permittivity of 15 to 28 by axis.", "Only the nearest neighbours are listed, so longer bonds may be left out.", "The remaining notes are on the crystal's structure and ground state.", "The gap in r²SCAN+rVV10 is typically 20 to 30% too narrow, by our tests."], "values": {"host_band_gap_eV": 1.67, "stable_charges": [0, -1], "transition_levels": [{"charges": "0/-1", "above_valence_band_eV": 0.02, "below_conduction_band_eV": 1.65, "kind": "shallow acceptor"}], "formation_energy_with_fermi_level_at_valence_band_top_eV": {"+1": 1.47, "0": 1.2, "-1": 1.22}, "formation_energy_with_fermi_level_in_mid_gap_eV": 0.38, "growth_for_these_energies": {"favours_the_defect": "most", "chemical_potentials_from_elements_at_0_K_eV": {"Al": -2.4, "Hf": -4.46}, "in_equilibrium_with": ["solid Al₂S₃ from the Materials Project", "solid SnS₂ from the Materials Project", "solid Al₂Sn₂S₅ (structure by analogy)"]}}, "structure": {"cell": {"a": 9.232, "b": 3.694, "c": 13.888}, "sites": [["Hf", "4c", 0.1604, 0.25, 0.0498], ["Sn", "4c", 0.0439, 0.25, 0.6712], ["S", "4c", 0.0142, 0.25, 0.8933], ["S", "4c", 0.1723, 0.25, 0.4942], ["S", "4c", 0.2691, 0.25, 0.2158]], "relaxed_in": "r²SCAN+rVV10", "starting_structure": "a measured one from the Crystallography Open Database"}, "ground_state": {"method": "r²SCAN+rVV10", "program": "our DFT code", "energy_above_hull_meV_per_atom": 0, "magnetic_order": "none"}, "notes_on_the_results": {"notes": ["Aligned by the mean electrostatic potential, HSE06's valence-band top lies 0.20 eV below r²SCAN+rVV10's, and its conduction-band bottom 0.21 eV above r²SCAN+rVV10's, whose gap is 1.26 eV with the supercell's settings. These values leave out spin–orbit coupling, which hardly changes the ground state's gap. Unless it is said below, a deep level stays put while those edges move, so its depth changes by that edge's shift.", "The level (0/−1) is shallow: no deeper state of its hole was found by a search that began in PBEsol, and a hydrogen-like model with a calculated band mass of 0.63 free-electron masses binds it by roughly 0.021 eV. No positive state was found to be stable in the gap (though the crossing (+1/−1) lies only 0.13 eV inside the valence band).", "At a charge of −1, it has 6 S at 2.38 to 2.49 Å, where Hf had 6 S at 2.51 to 2.58 Å.", "At a charge of +1 it or the atoms near it can rearrange, but the best such structure that was found misses being stable by 0.27 eV where it comes nearest: it has 6 S at 2.29 to 2.51 Å, where Hf had 6 S at 2.51 to 2.58 Å, and lies 0.4 Å off the site, and one S atom has moved 1.0 Å off its site, and two S have formed a bond of 2.13 Å.", "With the Fermi level less than 0.45 eV below the conduction-band bottom its energy is below zero, so it would form until it had pushed the Fermi level back."]}, "run_times": {"this_property": ["Our DFT code, r²SCAN single point, 2 runs (20 atoms): 7 s (20 k-points) and 30 s (84 k-points) on 4 vCPUs (AMD EPYC).", "Our DFT code, r²SCAN single point with band energies, 2 runs (20 atoms, 20 k-points): 11 s (bands at 20 k-points) and 14 s (bands at 92 k-points) on 16 vCPUs (AMD EPYC).", "Our DFT code, HSE06 single point with band energies (20 atoms, 32 k-points, bands at 4 k-points): 3.8 min on 32 vCPUs (AMD EPYC).", "Our DFT code, r²SCAN single point with band energies (20 atoms, 48 k-points, bands at 4 k-points): 32 s on 4 vCPUs (AMD EPYC).", "Our DFT code, r²SCAN DFPT Γ-point phonons, permittivity and Born charges with their ground state (20 atoms, 60 k-points, further k-points of its own for the field's response): 3.5 min on 16 vCPUs (AMD EPYC).", "pydefect, finite-size charge corrections, 10 runs: 2 to 4 s each on 4 vCPUs (Intel Xeon), summing to 25 s.", "Its runs, timed or not, include those on the perfect crystal, and any on an element, but not those behind its hull of competing phases."]}}